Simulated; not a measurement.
{"series": "decomposition of an adsorbed fragment, as the strain changes (reaction: BH₂* → BH* + H*; crystal: Si; face: (001)-2×1; cover of the other sites: none; other atom's group: H; at the two atoms of one dimer (Si–BH₂ and Si–H))", "what_changes": "the strain", "about": "These values are gathered from the members' own records, and the series may have further members that aren't given here. A pair of members is compared in the methods that have both. The methods disagree on it if two put it in opposite orders, each by more than any stated margin, and it's otherwise too close to tell if one is within that margin. Signs are counted likewise. A percentage is null where the mean size is within the margin. Agreement between methods doesn't show that they're right.", "quantities": [{"quantity": "the barrier from the lowest earlier minimum on the surface to the saddle, in eV"}, {"quantity": "the largest rise on the whole way from the reactants to the products, any desorption included, in eV"}, {"quantity": "the reaction energy, in eV", "methods_and_checks": ["Plane-wave PAW DFT on slabs in the DFT code, with no zero-point terms. A learned potential proposed the structures, r²SCAN+rVV10 converged them, and any other method is a single point on those. This sort of step missed our check against measurements. Against a barrier that we estimated from the measured lifetime of SiH₃ on Si(001) and an assumed prefactor, with zero-point terms added and the lowest of our mechanisms, r²SCAN+rVV10 was 0.34 eV too low (36% of its size). On the same structures the error was 0.34 eV (37%) in HSE06-D3(BJ), 0.53 eV (56%) in rev-vdW-DF2, 0.40 eV (43%) in RPBE. RPBE has no dispersion term, so can put a state that dispersion binds, as it does a large adsorbed molecule, far too high. The methods' agreement is therefore also counted without it."], "members": [{"member": "strained by −3.0% in its plane", "note": "Its own record lists a doubt.", "r²SCAN+rVV10": -0.76, "HSE06-D3(BJ)": -0.66, "rev-vdW-DF2": -0.63, "RPBE": -0.63}, {"member": "strained by −1.5% in its plane", "note": "Its own record lists a doubt.", "r²SCAN+rVV10": -0.77, "HSE06-D3(BJ)": -0.68, "rev-vdW-DF2": -0.63, "RPBE": -0.64}, {"member": "none", "note": "Its own record lists a doubt. In one of its states a bare dimer is flat, and the methods disagree on what that costs.", "r²SCAN+rVV10": -0.77, "HSE06-D3(BJ)": -0.69, "rev-vdW-DF2": -0.63, "RPBE": -0.64}, {"member": "strained by +1.5% in its plane", "note": "Its own record lists a doubt. In one of its states a bare dimer is flat, and the methods disagree on what that costs.", "r²SCAN+rVV10": -0.85, "HSE06-D3(BJ)": -0.78, "rev-vdW-DF2": -0.71, "RPBE": -0.74}, {"member": "strained by +3.0% in its plane", "note": "Its own record lists a doubt. In one of its states a bare dimer is flat, and the methods disagree on what that costs. The program warned of one of its states in rev-vdW-DF2 and RPBE.", "r²SCAN+rVV10": -0.74, "HSE06-D3(BJ)": -0.55, "rev-vdW-DF2": -0.29, "RPBE": -0.28}], "agreement": {"margin": 0.03, "all methods but RPBE": {"on_each_member's_sign": {"agree": 5, "disagree": 0}, "on_each_pair's_order": {"agree": 4, "disagree": 0, "too_close_to_tell": 6}}, "all methods": {"on_each_member's_sign": {"agree": 5, "disagree": 0}, "on_each_pair's_order": {"agree": 4, "disagree": 0, "too_close_to_tell": 6}}, "HSE06-D3(BJ) against r²SCAN+rVV10": {"on_each_member's_sign": {"agree": 5, "disagree": 0}, "on_each_pair's_order": {"agree": 4, "disagree": 0, "too_close_to_tell": 6}, "mean_difference": 0.106, "mean_absolute_difference_as_percent_of_the_mean_size": 13.6, "mean_absolute_difference_in_changes_between_members_as_percent_of_their_mean_size": 113.0}, "rev-vdW-DF2 against r²SCAN+rVV10": {"on_each_member's_sign": {"agree": 5, "disagree": 0}, "on_each_pair's_order": {"agree": 4, "disagree": 0, "too_close_to_tell": 6}, "mean_difference": 0.2, "mean_absolute_difference_as_percent_of_the_mean_size": 25.7, "mean_absolute_difference_in_changes_between_members_as_percent_of_their_mean_size": 278.3}, "RPBE against r²SCAN+rVV10": {"on_each_member's_sign": {"agree": 5, "disagree": 0}, "on_each_pair's_order": {"agree": 4, "disagree": 0, "too_close_to_tell": 6}, "mean_difference": 0.192, "mean_absolute_difference_as_percent_of_the_mean_size": 24.7, "mean_absolute_difference_in_changes_between_members_as_percent_of_their_mean_size": 304.3}}}]}